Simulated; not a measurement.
{"formula": "Pd3CrS4", "space_group": "P-43m", "property": "electric field gradients and quadrupole couplings", "method": {"name": "r²SCAN", "program": "dft", "known_error": "In our tests on 74 crystals, 83 quadrupole couplings of various elements lay typically 10% from the measured ones, and within 25% four times in five, though small ones can be far off."}, "notes": ["The gradients are for atoms at rest. Vzz is the tensor's principal value of largest size. A coupling is the size of eQVzz/h, for the isotope's tabulated quadrupole moment Q (Stone, IAEA, INDC(NDS)-0833, 2021)."], "structure": {"cell": {"a": 5.598}, "sites": [["Pd", "3c", 0, 0.5, 0.5], ["Cr", "1b", 0.5, 0.5, 0.5], ["S", "4e", 0.2751, 0.2751, 0.2751]], "relaxed_in": "r²SCAN", "starting_structure": "a calculated one from the Alexandria database"}, "values": {"sites": {"Pd": {"Vzz_1e21_V_per_m2": null}, "Cr": {"Vzz_1e21_V_per_m2": 0.0}, "S": {"Vzz_1e21_V_per_m2": -5.15, "asymmetry": 0.0, "Vzz_axis": "along ⟨111⟩ (towards a neighbouring Cr)", "isotope": "33S", "quadrupole_coupling_size_MHz": 8.64, "highest_NQR_line_MHz": 4.32}}}, "ground_state": {"method": "r²SCAN", "program": "dft", "energy_above_hull_meV_per_atom": 226, "magnetic_order": "none"}, "notes_on_the_results": {"notes": ["In 10²¹ V/m², Vzz comes out as −3.11 (asymmetry 0.00) at Pd. That isn't given as a value, since it's what is left of large parts that cancel, on which our codes have disagreed.", "Among the atoms of S, Vzz lies along 4 different directions.", "By Löwdin's projections, S's p orbital along the axis of Vzz holds 1.50 electrons, and the two across it 1.46 each on average. These counts move charge from anions to cations, so they compare only between sites with like neighbours, and to about 0.03 electron. In our tests an imbalance of under 0.2 electron followed the gradient poorly."]}, "run_times": {"this_property": ["r²SCAN single point with electric field gradients, 2 runs (8 atoms): 17 s (1,024 k-points) and 33 s (2,916 k-points) on 4 vCPUs (AMD EPYC).", "r²SCAN single point (8 atoms, 500 k-points): 12 s on 4 vCPUs (AMD EPYC).", "Together these used 4.1 vCPU-minutes."]}}